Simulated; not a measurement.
{"formula": "YWN3", "space_group": "R3c", "property": "large polarons", "method": {"name": "r²SCAN, by Fröhlich's model and Feynman's solution of it, from the band masses, the Born charges and the vibrations at Γ", "program": "dft", "known_error": "In our tests on six simple semiconductors and halides, the electrons' coupling lay within 20% of the value that follows from measurements in five (listed by Devreese, arXiv:cond-mat/0004497) and was half of it in CuCl (whose measured phonon we took from memory), and holes, edges of d or f bands and compounds of Pb, Bi or Po weren't tested."}, "notes": ["Spin–orbit coupling is left out. Where an edge is made of the levels of W, other than s levels, it can change that carrier's mass severalfold, and the other values change with the mass.", "Masses are in electron masses, at the polar phonons' energy from each band edge, and α is the Fröhlich coupling. The model leaves out short-range forces, which can trap a carrier whatever its α.", "Here k is in the reciprocal vectors of the cell that is given.", "The remaining notes are on the crystal's structure and ground state.", "The gap in r²SCAN is typically 20 to 30% too narrow, by our tests.", "With spin–orbit coupling a gap in r²SCAN is usually too narrow, so it needn't be nearer the real one than the gap without."], "caution": "Some of these results are doubtful; see the notes after them.", "structure": {"cell": {"a": 5.544, "c": 13.78}, "sites": [["Y", "6a", 0, 0, 0], ["W", "6a", 0, 0, 0.2412], ["N", "18b", 0.0857, 0.3364, 0.3018]], "relaxed_in": "r²SCAN", "starting_structure": "a calculated one from the Materials Project"}, "values": {"electron_frohlich_coupling": 0.975, "electron_polaron_binding_meV": 73, "electron_polaron_mass_m_e": 0.87, "hole_frohlich_coupling": 1.2, "hole_polaron_binding_meV": 90, "hole_polaron_mass_m_e": 1.9, "mean_longitudinal_polar_phonon_meV": 74}, "ground_state": {"method": "r²SCAN", "program": "dft", "energy_above_hull_meV_per_atom": 46, "magnetic_order": "none"}, "notes_on_the_results": {"notes": ["ε∞ is 10.84 and ε₀ is 64.3, and 1/ε∞ − 1/ε₀, as a mean over directions, is 0.0757. The longitudinal polar modes that screen most lie between 44 and 105 meV.", "Electrons, at a point near k = (0.34, 0.34, 0): the conductivity mass is 0.69, and α uses ⟨√m⟩² = 0.85. Summed over the polar modes, α is 0.97, and with a mean phonon of 74 meV the length √(ħ/2mω) is 7.8 Å. The polaron is bound by 72.7 meV, and its mass is 0.87. With the band's anisotropy, the coupling adds to the polaron's mass, to first order, as α = 1.31 would in a round band. By direction and band, the masses run from about 0.38 to 10 or more, so one mass stands for them only roughly.", "Holes, at a point near k = (0.14, 0.43, 1): the conductivity mass is 1.5, and α uses ⟨√m⟩² = 1.3. Summed over the polar modes, α is 1.20, and with a mean phonon of 74 meV the length √(ħ/2mω) is 6.3 Å. The polaron is bound by 90.4 meV, and its mass is 1.9. Another valley at a point near k = (0.33, 0, 0.32), 0.12 eV further from the gap, is left out.", "Each band within 0.12 eV of an edge is calculated out to 0.4 Å⁻¹ from it, and interpolated smoothly between the calculated directions. The conductivity mass is from the carriers' mean squared speed in those bands, by Boltzmann's weights. Their kT is set to two fifths of the phonons' energy, so that a parabolic band's current would be carried at that energy.", "For the coupling and the range of masses, a band is taken as a parabola in each direction, which understates α and the polaron's mass where it flattens further out. Where it doesn't reach the phonons' energy, the parabola is fitted where it comes nearest to that, and is rough. In the coupling, a split-off band counts by its Boltzmann factor at 300 K, or is left out if it's over 0.04 eV away and flat in some direction. A polaron's mass is the conductivity mass times the factor that Feynman's whole solution gives for the ellipsoid that best fits its band.", "The stiffness against its softest strain is too small, or too uncertain, to tell whether the structure is mechanically stable.", "The remaining notes are on the crystal's structure and ground state.", "The crystal lies 46 meV per atom above another structure of this formula, one from our own calculations in space group Pnma."]}, "run_times": {"this_property": ["r²SCAN DFPT Γ-point phonons, permittivity and Born charges with their ground state (10 atoms, 5×5×5 k-mesh, further k-points of its own for the field's response): 46 s on 16 vCPUs (Intel Xeon).", "r²SCAN single point with band energies, 2 runs (10 atoms, 4×4×4 k-mesh, bands at 197 k-points): 6 to 9 s each on 16 vCPUs (Intel Xeon).", "r²SCAN single point with band energies, 5 runs (10 atoms, 4×4×4 k-mesh): from 5 s (bands at 1 k-point) to 8 s (bands at 12 k-points) on 4 vCPUs (Intel Xeon), summing to 34 s.", "r²SCAN single point with band energies (10 atoms, 4×4×4 k-mesh, bands at 197 k-points): 62 s on 4 vCPUs (Intel Xeon).", "Together these used 23 vCPU-minutes."]}}